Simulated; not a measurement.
{"molecule": "GeCl3(NHMe)", "what": "The cross section and rate for the ionisation of trichloro(methylamino)germane by electrons, with its polarisability, in the gas", "formula": "CH4Cl3GeN", "ligands": {"NHMe": "methylamido"}, "about": "Each species is calculated as one molecule in vacuum, in its lowest form found. Molecules are chosen to fill series, and some have never been made.", "series": ["The ions of MCl3(NHMe), in the gas", "The ions of Ge(NHMe)X3, in the gas", "The ions of GeCl3X, in the gas", "The ions of GeCl₄₋ₙ(NHMe)ₙ, in the gas"], "method": {"structure": "The lowest form found of the neutral, a singlet, from starts that the learned potential OrbMol-v2 proposed. It was relaxed in ωB97X-D3(BJ), in PySCF.", "cross_section": "The binary-encounter-Bethe (BEB) model of Kim and Rudd (Phys. Rev. A 50, 3954), a formula with no fitted constant, on the binding and kinetic energies of Hartree–Fock orbitals from PySCF 2.15.1. Those are in def2-TZVP. The level with the largest share (98%) of the orbital that ωB97X-D3(BJ)'s ion lacks is moved to ωB97M-V's vertical ionisation energy, as is any that lies above that, and the others keep Hartree–Fock's energies, which are often too deep. The rates depend strongly on those levels, so they're rougher than the peak. It's the total over all the ions that a collision gives, but leaves out excitation followed by autoionisation. Orbitals of like energies are listed together. Atoms beyond Ne have that basis uncontracted, and SBKJC core potentials, after Huo and Kim (Chem. Phys. Lett. 319, 576). Ionisation from those cores is left out.", "on_G₀W₀'s_levels": "The same sum, on ωB97X-D3(BJ)'s orbitals in that basis, with their binding energies from PySCF's G₀W₀ (density-fitted, by analytic continuation), and with no level moved. Each estimates a band of the photoelectron spectrum, without spin–orbit coupling, though beyond about 20 eV a real band often breaks up into satellites. Levels that DFT puts deeper than 40 eV only keep DFT's energies, and are marked so. A level's make-up is Löwdin's, in the free atoms' orbitals.", "dipole_and_polarisability": "ωB97M-V without its VV10 term, in PySCF, with all electrons in x2c-TZVPPall and diffuse functions. The polarisability is the electronic part alone, from the dipole in small static fields."}, "checks_against_measurements": ["On 13 measured peak cross sections of main-group molecules (etchants, CO2 and halides of Si, Ga, Ge and Sn), BEB on Hartree–Fock's levels is off by a mean of 1.54 Å² (20.6%), and it misses the limits that were set beforehand (20% in values, 50% in their differences, and 85% of those with the right sign). Its mean signed error is -9.8%, and its largest is 3.71 Å². Its differences between related molecules are 38% off, and 10 of the 11 that are clearly not zero have the right sign. On those 13, BEB on G₀W₀'s levels is off by 22.7%, and misses the limits too. On 7 more (alcohols, oxides of nitrogen and C2H2), which are too few to judge, the two are off by 12.5% and 20.6%, or 16.1% and 19.5% with a rough value for SiMe4.", "The rates, and the cross sections away from the peak, aren't checked.", "On 240 measured photoelectron bands up to 20 eV, of 50 small closed-shell molecules with no metal (matched in order), G₀W₀ is off by a mean of 0.24 eV (1.6%) and at most 1.0 eV, which passes the limit of 3% that was set beforehand. On 58 measured first bands of closed shells, many with heavy atoms, G₀W₀ is off by a mean of 0.15 eV (1.3%) and at most 0.5 eV, which passes the limit of 3% that was set beforehand. Radicals' aren't checked.", "On 16 measured polarisabilities (of hydrides, halides, three metallocenes and OsO4), ωB97M-V is off by a mean of 0.31 Å³ (3.6%), which passes the limit of 6% that was set beforehand, as do its trends. It had no case like this one, so this counts as unchecked."], "vertical_ionisation_energy_eV": {"ωB97M-V": 9.86, "PBE0-D3(BJ)": 9.69, "r²SCAN-D4": 9.55, "B2GP-PLYP-D3(BJ)": 9.86, "CCSD(T)": 9.94}, "Hartree–Fock_orbitals_[binding_eV,kinetic_eV,electrons]": [[11.3, 40.6, 2, "moved to the ionisation energy"], [12.7, 24.5, 4], [12.9, 24.2, 2], [13.1, 28.1, 2], [13.4, 22.9, 4], [14.6, 27.7, 2], [15.1, 22.5, 4], [16.3, 31.0, 2], [16.8, 26.3, 2], [18.0, 30.3, 2], [20.1, 23.1, 2], [25.2, 37.2, 2], [29.8, 14.7, 4], [30.7, 16.3, 2], [32.7, 43.1, 2], [306.7, 436.0, 2], [423.9, 601.9, 2]], "BEB_cross_section_Å²": {"10 eV": 0.0163, "12 eV": 0.258, "15 eV": 1.59, "20 eV": 5.4, "30 eV": 10.9, "50 eV": 15.5, "70 eV": 16.4, "100 eV": 15.9, "200 eV": 12.5, "500 eV": 7.23, "1000 eV": 4.35}, "its_peak": {"eV": 74, "Å²": 16.4}, "BEB_rate_coefficient_for_Maxwellian_electrons_m³_per_s": {"kT = 2 eV": {"value": 2.5e-16, "with_the_methods'_highest_and_lowest_ionisation_energies": [2.4e-16, 2.7e-16]}, "kT = 3 eV": {"value": 2.4e-15, "with_the_methods'_highest_and_lowest_ionisation_energies": [2.4e-15, 2.6e-15]}, "kT = 5 eV": {"value": 1.9e-14, "with_the_methods'_highest_and_lowest_ionisation_energies": [1.8e-14, 1.9e-14]}, "kT = 10 eV": {"value": 1.1e-13, "with_the_methods'_highest_and_lowest_ionisation_energies": [1.1e-13, 1.1e-13]}}, "on_G₀W₀'s_levels": {"G₀W₀_levels_[binding_eV,kinetic_eV,electrons,make-up]": [[10.2, 41.8, 2, "72% N 2p"], [11.9, 24.7, 4, "99% Cl 3p"], [12.1, 24.4, 2, "98% Cl 3p"], [12.3, 28.6, 2, "74% Cl 3p"], [12.6, 23.1, 4, "98% Cl 3p"], [13.8, 28.3, 2, "28% C 2p, 25% H 1s"], [14.3, 22.9, 4, "69% Cl 3p"], [15.2, 30.4, 2, "29% C 2p, 27% N 2p"], [15.7, 27.2, 2, "41% C 2p, 21% H 1s"], [16.8, 31.0, 2, "30% N 2p, 24% C 2p"], [18.6, 22.8, 2, "26% N 2p, 25% Cl 3p"], [22.5, 38.0, 2, "33% C 2s, 32% H 1s"], [25.1, 14.9, 4, "86% Cl 3s"], [26.2, 19.0, 2, "66% Cl 3s"], [28.1, 40.8, 2, "43% N 2s"], [280.7, 435.5, 2, "99% C 1s", "DFT's"], [392.7, 601.4, 2, "100% N 1s", "DFT's"]], "BEB_cross_section_Å²": {"12 eV": 0.216, "15 eV": 2.25, "20 eV": 6.63, "30 eV": 12.7, "50 eV": 17.5, "70 eV": 18.4, "100 eV": 17.6, "200 eV": 13.7, "500 eV": 7.85, "1000 eV": 4.71}, "its_peak": {"eV": 70, "Å²": 18.4}, "BEB_rate_coefficient_for_Maxwellian_electrons_m³_per_s": {"kT = 2 eV": 3.1e-16, "kT = 3 eV": 3.1e-15, "kT = 5 eV": 2.3e-14, "kT = 10 eV": 1.3e-13}, "agreement": "Its first level, at 10.17 eV, is 3% above ωB97M-V's vertical ionisation energy. Its peak is 12% above that on Hartree–Fock's levels, and its rate at kT = 3 eV is 26% above theirs."}, "in_ωB97M-V": {"dipole_moment_D": 2.52, "mean_polarisability_Å³": 13.6}, "atoms_in_ωB97X-D3(BJ)_Å": "Ge 0.000 0.000 0.000; Cl -0.951 0.489 -1.830; Cl -1.043 1.077 1.519; Cl 2.013 0.654 -0.013; C -1.310 -2.454 0.384; N -0.021 -1.781 0.225; H -1.785 -2.263 1.354; H -1.990 -2.117 -0.402; H -1.176 -3.530 0.263; H 0.690 -2.110 0.864", "run_times": ["ωB97X-D3(BJ) relaxations of a neutral species, with its vibrations, and its single points in four functionals and with spin–orbit coupling, and its ions at that structure, its Hartree–Fock orbitals and its dipole in small fields, in PySCF (10 atoms): 611 s on 8 vCPUs (AMD EPYC).", "ωB97X-D3(BJ) single points of a neutral and its cation, with the neutral's Hartree–Fock orbitals and G0W0 levels, in PySCF (10 atoms): 165 s on 4 vCPUs (Intel Xeon)."]}